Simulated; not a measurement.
{"formula": "Rb3KNp2Se6", "space_group": "C2/m", "property": "Mössbauer parameters", "of": {"nucleus": "237Np"}, "method": {"name": "r²SCAN+rVV10", "program": "dft", "known_error": "In our tests its isomer shifts missed 6 measured ones by 6 mm/s on average, of a range of 92."}, "notes": ["The parameters are for atoms at rest. They are calculated with harder PAW data than usual. Velocities are for the γ ray of 59.54 keV. The coupling is eQVzz, for the ground level's tabulated quadrupole moment Q of +3886 mb (Stone, IAEA, INDC(NDS)-0833, 2021).", "The isomer shift is against NpAl₂, from the density at the nucleus by a straight line that is fitted to the measured shifts of 6 sites. So few sites, of which only one is in a metal, make the known error itself unsure. The one of Np(VI) was missed by 16 mm/s when it was left out of the fit. We haven't compared this nucleus's calculated couplings with measured ones.", "Spin–orbit coupling is left out, which can move the gradients at and beside Np. In our tests it moved some heavy elements' by next to nothing, and Bi's in Bi₂Se₃ by over half.", "The gradients are those of the magnetic state, whose order, uneven filling of the orbitals or slight distortion can give a site a gradient or an asymmetry that the structure's symmetry forbids.", "The remaining notes are on the crystal's structure and ground state.", "A partly filled 5f shell has several states in r²SCAN, and a calculation can end in one that is up to 0.1 eV per atom above the lowest, with another gap and another ranking of the magnetic orders.", "The ground state's moments on neptunium are the spins alone, without the orbital moments that spin–orbit coupling brings. The real moments on neptunium, and their order, may be quite different, or they may vanish.", "r²SCAN puts the filled 5f levels of neptunium too high and the empty ones too low, so the real gap may be much wider than r²SCAN's.", "With spin–orbit coupling a gap in r²SCAN+rVV10 is usually too narrow, so it needn't be nearer the real one than the gap without.", "r²SCAN+rVV10 can choose the wrong magnetic order, or give one to a crystal that really has none."], "caution": "The crystal's structure or ground state is in some doubt; see the notes after the results.", "structure": {"cell": {"a": 19.929, "b": 4.303, "c": 9.469, "beta": 106.08}, "sites": [["Rb", "2a", 0, 0, 0], ["Rb", "4i", 0.3461, 0, 0.6675], ["K", "2c", 0, 0, 0.5], ["Np", "4i", 0.3319, 0, 0.1689], ["Se", "4i", 0.1725, 0, 0.6343], ["Se", "4i", 0.1804, 0, 0.0477], ["Se", "4i", 0.4717, 0, 0.2403]], "relaxed_in": "r²SCAN+rVV10", "starting_structure": "a calculated one from the Alexandria database"}, "values": {"sites": {"Np": {"isomer_shift_mm_per_s": 0, "quadrupole_coupling_mm_per_s": null}}}, "ground_state": {"method": "r²SCAN+rVV10", "program": "dft", "energy_above_hull_meV_per_atom": 37, "magnetic_order": "antiferromagnetic", "kind_of_order_is_decided_in_this_method": false}, "notes_on_the_results": {"notes": ["At Np the calculation gives a quadrupole coupling eQVzz of −25.03 mm/s, from Vzz = −12.8 at 24° to its shortest bond (to Se) and η = 0.71, with Vzz in 10²¹ V/m².", "No quadrupole coupling is given as a value, since the f shell may be partly filled, and this calculation can't be relied on for which of its orbitals are filled.", "No hyperfine field is given, since at Np it usually comes mostly from the 5f electrons' orbital moment, which needs spin–orbit coupling.", "The remaining notes are on the crystal's structure and ground state.", "Against the structure on which the magnetic orders were first compared, the lowest one's relaxation strains the crystal by up to 1.9%."]}, "run_times": {"this_property": ["r²SCAN+rVV10 single point with electric field gradients (12 atoms, 288 k-points, spin-polarised, 800 eV cutoff): 20 min on 16 vCPUs (Intel Xeon)."]}}